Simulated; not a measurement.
{"formula": "TmCd2SbO6", "space_group": "R3", "property": "orbital make-up of the electronic states", "method": {"name": "r²SCAN, with Löwdin's projections of the states", "program": "our DFT code", "known_error": "In our tests on 61 crystals, our DFT code and VASP agreed within 0.05 eV on a centre and 1 point on a share nine times in ten, but another choice of orbitals often changes a share by 10 to 60% of itself, and typically moves a centre by 0.1 eV, or by 0.3 for an early metal's d and 0.7 for a metal's p."}, "notes": ["Our DFT code projects the states on free atoms' orbitals, made orthogonal by Löwdin's method, and our own script averages over energy, so counts and shares are approximate.", "A shell's centre is the mean energy of the middle 80% of its filled states, over all its element's atoms, and its marks are the means around their 10% and 90% points. Its count includes its share of the bonds, so a formally empty shell has one too.", "What a shell has below the lowest energy that is counted, as in the 2s bands of N, O and F, is left out, so its count can be short.", "In our tests against measurement (in arXiv:1505.05245 and arXiv:2007.11150), r²SCAN put the d states of Zn and Cd 1.6 to 3.2 eV too high.", "Energies are from the valence-band top, and states are counted down to −12 eV, or −17 for Cd 4d and Sb 5s. A shell may have gaps between its marks, so its centre is a mean and needn't be a level. Weight in a distant band can pull a mark far out, and the centre too.", "The shares of the highest filled and the lowest empty state are means over any states that are degenerate with them. Those within 0.3 eV can differ, since a flatter band nearby can outweigh that state.", "The d shell of Tm is wide enough to take in part of the neighbours' states, so its weight in the filled states can be too high.", "These states are calculated without spin–orbit coupling, which would split Sb 5p.", "The remaining notes are on the crystal's structure and ground state.", "Tm is calculated as trivalent, with its 4f electrons held in the core, so their moment and levels are left out. Its PAW file is pslibrary's, regenerated with an added f projector that was set by agreement with VASP.", "Tm's empty 4f level may really lie below the conduction band, and narrow the gap.", "The gap in r²SCAN is usually too narrow, unless a real 4f level lies inside it.", "The ground state's values with spin–orbit coupling are our DFT code's without it, plus the changes that VASP finds in r²SCAN, since our DFT code can't add it with our PAW files that hold 4f electrons in the core."], "caution": "Some of these results are doubtful; see the notes after them.", "values": {"filled_shells": {"Tm 5d": {"electrons_per_atom": 1.3, "centre_eV": -2.88, "lower_mark_eV": -5.4, "upper_mark_eV": -1.0}, "Cd 4d": {"electrons_per_atom": 9.9, "centre_eV": -6.33, "lower_mark_eV": -6.7, "upper_mark_eV": -4.9}, "Sb 5s": {"electrons_per_atom": 0.7, "centre_eV": -7.56, "lower_mark_eV": -7.9, "upper_mark_eV": -6.1}, "Sb 5p": {"electrons_per_atom": 1.1, "centre_eV": -4.17, "lower_mark_eV": -6.0, "upper_mark_eV": -2.9}, "O 2p": {"electrons_per_atom": 5.1, "centre_eV": -1.99, "lower_mark_eV": -5.1, "upper_mark_eV": -0.4}}, "shares_within_0.3_eV_of_the_valence_band_top_percent": {"O 2p": 92, "Cd 4d": 5, "Tm 5d": 1, "the rest": 2}, "shares_within_0.3_eV_of_the_conduction_band_bottom_percent": {"O 2p": 12, "Sb 5s": 7, "the rest": 80}, "shares_of_the_highest_filled_state_percent": {"O 2p": 93, "Cd 4d": 6, "the rest": 1}, "shares_of_the_lowest_empty_state_percent": {"O 2p": 9, "Sb 5s": 7, "the rest": 83}}, "structure": {"cell": {"a": 5.568, "c": 14.394}, "sites": [["Tm", "3a", 0, 0, 0], ["Cd", "3a", 0, 0, 0.2247], ["Cd", "3a", 0, 0, 0.7285], ["Sb", "3a", 0, 0, 0.5043], ["O", "9b", 0.0335, 0.6301, 0.2571], ["O", "9b", 0.0608, 0.3418, 0.0979]], "relaxed_in": "r²SCAN", "starting_structure": "a calculated one from the Alexandria database"}, "ground_state": {"method": "r²SCAN", "program": "our DFT code", "energy_above_hull_meV_per_atom": 0, "magnetic_order_without_4f_moments": "none"}, "notes_on_the_results": {"notes": ["The rest of the states lies in shells that aren't named, such as most elements' outer s, or in no orbital, as between the atoms. At the conduction-band bottom it is so large that the named shells are a poor description. Most metals' empty p shells aren't projected on, so their neighbours' counts and shares take in part of that weight."]}, "run_times": {"this_property": ["Our DFT code, r²SCAN single point with density of states (10 atoms, 6×6×6 k-mesh, 12×12×12 k-mesh for the density of states): 41 s on 16 vCPUs (Intel Xeon)."]}}